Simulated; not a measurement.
{"formula": "Pt5InSi", "space_group": "P4/mmm", "property": "surface energy and work function", "of": {"face": "(1 1 2)", "termination": "2 Pt, with PtInSi at 0.21 Å beneath it as cut"}, "method": {"name": "r²SCAN on a slab", "program": "dft", "known_error": "In our r²SCAN tests, work functions were 0.2 eV too low on average and up to 0.7 (37 faces of 16 crystals), and five elements' mean surface energies within 21% of measurement; compounds' are untested."}, "notes": ["The surface stress is rough: in our test on one face of a metal, it went from 0.8 to 1.9 N/m with the mesh and the thickness.", "The cut breaks 19.8 Pt–Pt (2.80 to 2.89 Å), 11.9 Pt–In (2.80 to 2.89 Å) and 7.9 Pt–Si (2.45 Å) bonds per nm², for the two new faces together.", "The slab is bare and stoichiometric. A learned potential (PET-OMat) chose its cut and starting positions, from which r²SCAN relaxed it. A reconstruction may have been missed, and no other thickness was tried.", "The values leave out spin–orbit coupling."], "values": {"surface_energy_J_per_m2": 1.64, "work_function_eV": 5.14, "tensile_surface_stress_averaged_over_directions_N_per_m": 3.0, "outer_atoms_move_out_from_slab_middle_A": {"Pt": -0.12}}, "structure": {"cell": {"a": 3.96, "c": 7.093}, "sites": [["Pt", "1a", 0, 0, 0], ["Pt", "4i", 0, 0.5, 0.2969], ["In", "1c", 0.5, 0.5, 0], ["Si", "1b", 0, 0, 0.5]], "relaxed_in": "r²SCAN", "starting_structure": "a calculated one from the Materials Project", "slab": {"atoms": 35, "thickness_A": 11.0, "surface_cell": {"a": 5.6, "b": 9.04, "gamma": 90.0}}}, "ground_state": {"method": "r²SCAN", "program": "dft", "energy_above_hull_meV_per_atom": 0, "magnetic_order": "none"}, "run_times": {"this_property": ["The learned potential PET-OMat, first guess at the structure, which DFT may not use (7 atoms): 11 s on 4 vCPUs (AMD EPYC).", "The learned potential PET-OMat, screening and relaxations of candidate slabs, 3 runs (at most 112 atoms): from 30 s (1 face) to 2.6 min (13 faces) on 16 vCPUs (AMD EPYC), summing to 3.8 min.", "r²SCAN relaxation in a fixed cell, 4 runs (cell with vacuum, 4 steps): from 15 s (14 atoms, 100 k-points) to 82 s (56 atoms, 25 k-points) on 16 vCPUs (AMD EPYC), summing to 3.0 min.", "r²SCAN single point, 4 runs: from 16 s (14 atoms, 833 k-points) to 1.9 min (56 atoms, 49 k-points, cell with vacuum) on 16 vCPUs (AMD EPYC), summing to 3.7 min.", "r²SCAN single point, 4 runs: from 28 s (7 atoms, 1,960 k-points) to 63 s (7 atoms, 1,800 k-points) on 4 vCPUs (AMD EPYC), summing to 3.1 min.", "Together these used 3.0 vCPU-hours.", "These runs were for 4 cuts of its faces together."]}}